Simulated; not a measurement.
{"material": "amorphous Si₇₁P₁₅Al₁₄ oxide", "nominal_atomic_percent": {"Al": 4.66, "O": 66.72, "P": 4.99, "Si": 23.63}, "how_its_cells_were_made": "The learned potential PET-MAD-S 1.6 cooled 6 melts of about 102 atoms (starting temperature 4300 to 4500 K) at 94 to 99 K/ps, with its pressure corrected to DFT's, to 45% of their starting temperature, and then to 300 K in a few ps. VASP, in r²SCAN+rVV10 without spin, then relaxed each glass's atoms and volume at 0 K. Springs kept the hot anions from pairing. So fast a quench leaves more disorder than a real glass has, and the composition may really crystallise or unmix.", "cell": "Number 1 of 6. One cell's values scatter about the glass's.", "atoms_in_the_cell": {"Al": 5, "O": 68, "P": 5, "Si": 24}, "structure": {"method": "A learned potential's quench, last relaxed in r²SCAN+rVV10 by our DFT code.", "cubic_cell_side_angstrom": 11.022, "positions_angstrom": {"Al": [[0.14, 0.56, 5.27], [9.33, 7.55, 5.82], [1.72, 9.8, 10.31], [2.35, 6.23, 5.74], [6.69, 10.1, 10.79]], "O": [[5.66, 7.87, 7.58], [2.24, 8.81, 0.59], [8.2, 5.18, 8.65], [1.1, 10.0, 5.22], [0.68, 5.01, 10.82], [1.36, 2.8, 8.13], [3.81, 1.61, 0.97], [2.72, 1.97, 6.07], [9.96, 0.03, 6.34], [2.64, 6.93, 7.27], [7.94, 0.3, 7.88], [10.81, 4.62, 4.16], [0.23, 2.31, 5.51], [1.32, 7.44, 4.95], [10.65, 3.53, 1.75], [9.87, 9.49, 8.46], [1.03, 8.96, 2.99], [4.82, 2.95, 4.87], [7.3, 7.04, 1.52], [10.48, 0.98, 8.73], [10.07, 3.53, 9.1], [8.44, 6.17, 5.06], [6.71, 4.84, 6.43], [0.08, 10.17, 10.72], [8.23, 0.42, 3.21], [10.06, 4.48, 6.68], [2.85, 0.01, 10.07], [4.55, 3.82, 2.39], [5.84, 9.49, 5.7], [6.63, 2.49, 3.12], [6.19, 7.09, 5.29], [9.32, 6.18, 0.14], [2.73, 7.07, 2.46], [4.21, 0.25, 4.91], [7.18, 4.82, 0.1], [9.59, 9.78, 1.91], [5.79, 6.16, 9.28], [2.19, 3.65, 1.44], [7.94, 8.42, 6.49], [9.83, 0.97, 1.28], [3.85, 3.79, 7.54], [8.24, 2.79, 7.42], [8.37, 10.56, 10.65], [9.06, 2.82, 3.83], [2.92, 1.99, 3.4], [3.44, 9.49, 6.83], [0.36, 7.1, 1.31], [10.55, 7.42, 7.07], [5.09, 7.41, 0.25], [10.16, 8.5, 4.58], [6.4, 5.02, 3.96], [6.57, 8.77, 9.71], [7.39, 1.39, 5.44], [6.32, 9.31, 1.38], [3.69, 6.11, 4.65], [3.86, 8.23, 9.22], [6.1, 3.63, 9.13], [0.74, 2.38, 10.65], [8.67, 5.01, 2.41], [5.27, 7.42, 2.74], [1.47, 8.97, 8.55], [11.01, 7.31, 9.66], [5.52, 0.29, 10.54], [1.65, 4.47, 6.08], [5.73, 1.78, 7.41], [3.74, 8.76, 4.29], [10.71, 0.43, 3.57], [4.01, 2.14, 9.43]], "P": [[9.62, 0.15, 2.59], [5.96, 7.83, 1.42], [6.98, 5.69, 5.27], [0.65, 8.73, 4.48], [6.44, 8.23, 6.38]], "Si": [[10.91, 8.26, 8.38], [9.54, 10.96, 7.87], [3.86, 7.3, 3.57], [2.43, 3.24, 7.03], [3.7, 1.78, 4.8], [7.3, 1.56, 7.06], [5.41, 7.72, 9.49], [0.06, 3.88, 5.58], [10.88, 6.4, 10.97], [7.81, 1.82, 3.97], [1.62, 8.0, 1.78], [9.79, 4.03, 3.01], [6.83, 4.99, 9.53], [5.59, 3.63, 3.61], [4.22, 9.77, 5.45], [4.95, 2.85, 8.36], [2.94, 8.36, 7.9], [0.8, 3.64, 0.65], [8.11, 5.71, 1.06], [9.09, 4.04, 7.93], [0.16, 2.37, 9.14], [3.38, 2.74, 2.0], [9.75, 10.55, 0.36], [4.06, 0.94, 10.52]]}}, "density": {"method": "The volume that VASP's r²SCAN+rVV10 gave after the learned potential's quench.", "known_error": "It was 4% from the measured density (root mean square) in 45 oxide glasses and dense films.", "g_per_cm3": 2.54}, "thermal_conductivity": {"method": "Calculated by the harmonic theory of Allen and Feldman, in r²SCAN+rVV10 without spin, by our plane-wave PAW DFT code. That relaxed the cell's atoms again at its volume, to 0.003 eV/Å, and found its force constants by perturbation theory, at 500 eV and Γ. They were interpolated to 4×4×4 wavevectors, with the long-ranged forces of the Born charges. A mode's diffusivity sums its couplings to the others by the heat flux, and we gave that sum's delta function a Gaussian's standard deviation of 1.5 meV, which is four spacings of the lower half of the modes. The modes have Bose–Einstein statistics, and the structure is frozen at every temperature. Anharmonicity, the long free paths of sound waves, any electrons' heat and a film's interfaces are left out.", "known_error": "It usually reads low, and it failed its check on films. For about 55 bulk oxide glasses at room temperature, it gave a median 0.8 of the measured value, and 0.65 to 1.1 for eight in ten. About a quarter of those were measured as diffusivities, which we multiplied by our own heat capacities. For 19 oxide and nitride films the median was 0.8 too, but that range was 0.5 to 1.6, and it predicted the changes between one laboratory's films no better than assuming none. In–Zn and In–Ga–Zn oxides read 0.45 to 0.75, and no oxide of Hf or Zr could be checked. Other temperatures are nearly unchecked, and the cold values can be much lower still, as Si₃N₄'s was at 100 K.", "at_300_k_w_per_m_k": 1.01, "along_x_y_and_z_at_300_k_w_per_m_k": [1.09, 0.81, 1.14], "by_temperature_w_per_m_k": {"100 K": 0.49, "150 K": 0.689, "200 K": 0.831, "250 K": 0.935, "300 K": 1.01, "400 K": 1.12, "500 K": 1.19, "600 K": 1.24}}, "dielectric_response": {"method": "Perturbation theory in r²SCAN+rVV10 by our DFT code, on a shifted 2×2×2 mesh, with the ions' part from the harmonic modes at Γ. One soft mode can dominate that part in a cell.", "known_error": "These weren't themselves checked against measurements. In 356 oxide cells both constants were a median 2% above those of a method in VASP, whose static constant erred by about 25% against measured oxides. That one was 1.6 to 1.8 times too high for five of nine films with much La or Zr, and only 0.4 to 0.6 of the four highest measured constants, those of Nb₂O₅, SrTa₂O₆, LaLuO₃ and a bismuth borate.", "electronic_dielectric_constant": 2.34, "static_dielectric_constant": 4.79, "mean_born_charges_e": {"Al": 2.83, "O": -1.63, "P": 3.42, "Si": 3.31}}, "run_times": ["r²SCAN+rVV10 relaxation, perturbation theory with a field and Allen–Feldman sums in our DFT code (102 atoms): 368 s on 16 vCPUs (AMD EPYC)."]}